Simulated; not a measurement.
{"formula": "TlCaPuBr6", "space_group": "P-31c", "property": "relaxed structure and formation energy", "method": {"name": "r²SCAN+rVV10", "program": "dft", "known_error": "On compounds of Pa to Cm in our tests, with or without rVV10, it missed over 50 measured formation enthalpies by 0.07 to 0.08 eV per atom and 147 volumes by 2.2% on average."}, "notes": ["A learned potential took the relaxation's first steps, and DFT finished it. No distortion of lower symmetry was looked for, except any that an order of spins or orbitals brings, so the crystal may be unstable against one.", "The values with spin–orbit coupling rest on a further run, with no atom moved and the spins started along c. All the others leave it out. With Pa to Cm we haven't tested the coupling's effect on the formation energy against measurement, and it can differ much between functionals and between programs.", "The hull is built from a list of measured and predicted phases of these elements, in the same method. Most of those were relaxed by a learned potential and then loosely by DFT, which in a few left the potential's cell as it was.", "In our tests the cohesive energies of Th to Cm missed by up to 1 eV per atom.", "Without spin–orbit coupling, which lowers free atoms of Tl, Pb, Bi and Po, the cohesive energy is too high.", "The density takes Pu's mass number as 244.", "Our list of phases has no other structure of this formula, so none was compared.", "A partly filled 5f shell has several states in r²SCAN, and a calculation can end in one that is up to 0.1 eV per atom above the lowest, with another gap and another ranking of the magnetic orders.", "The moments on plutonium are the spins alone, without the orbital moment, which opposes the spin and is usually as large or larger. The real moments on plutonium, and their order, may be quite different, or they may vanish. With five 5f electrons plutonium's real moment is about 1 μB at most, and with six it is zero, so a larger spin here doesn't mean a larger real moment.", "Plutonium has no stable isotope, so this crystal is radioactive.", "With spin–orbit coupling a gap in r²SCAN+rVV10 is usually too narrow, so it needn't be nearer the real one than the gap without.", "r²SCAN+rVV10 can choose the wrong magnetic order, or give one to a crystal that really has none."], "caution": "Some of these results are doubtful; see the notes after them.", "structure": {"cell": {"a": 7.478, "c": 13.574}, "sites": [["Tl", "2b", 0, 0, 0], ["Ca", "2c", "1/3", "2/3", 0.25], ["Pu", "2d", "2/3", "1/3", 0.25], ["Br", "12i", 0.0006, 0.3693, 0.6295]], "relaxed_in": "r²SCAN+rVV10", "before_relaxation": {"source": "a calculated one from the Alexandria database", "space_group": "P-31c", "cell": {"a": 7.568, "c": 14.283}, "sites": [["Tl", "2b", 0, 0, 0], ["Ca", "2c", "1/3", "2/3", 0.25], ["Pu", "2d", "2/3", "1/3", 0.25], ["Br", "12i", 0.0027, 0.3684, 0.6362]]}}, "values": {"formation_energy_eV_per_atom": -1.814, "energy_above_hull_meV_per_atom": 45, "cohesive_energy_eV_per_atom": 3.72, "band_gap_eV": 1.08, "gap_is_direct": true, "least_direct_gap_eV": 1.08, "density_g_per_cm3": 4.89, "volume_Å3_per_atom": 36.52, "magnetic_order": "ferromagnetic", "kind_of_order_is_decided_in_this_method": false, "net_moment_μB_per_formula_unit": 5.0, "formation_energy_with_spin_orbit_eV_per_atom": -1.78, "band_gap_with_spin_orbit_eV": 0.92, "dimensions_of_bonding": 3, "is_polar": false, "nearest_neighbours_Å": {"Ca–Br": 2.88, "Pu–Br": 2.88, "Tl–Br": 3.27}, "neighbours": {"Tl": "6 Br at 3.27 Å [TlBr₆ octahedron, angles 86 to 94°]", "Ca": "6 Br at 2.88 Å [CaBr₆ octahedron, angles 83 to 96°]", "Pu": "6 Br at 2.88 Å [PuBr₆ octahedron, angles 83 to 96°]", "Br": "1 Pu at 2.88 Å, 1 Ca at 2.88 Å and 1 Tl at 3.27 Å"}, "lowest_mixture_of_other_formulas": [{"formula": "Tl2PuBr5", "space_group": "Pnma", "share_of_atoms": 0.444, "formation_energy_eV_per_atom": -1.49, "structure_is_from": "Alexandria"}, {"formula": "CaBr2", "space_group": "R-3m", "share_of_atoms": 0.333, "formation_energy_eV_per_atom": -2.298, "structure_is_from": "Alexandria"}, {"formula": "PuBr3", "space_group": "C2/m", "share_of_atoms": 0.222, "formation_energy_eV_per_atom": -1.936, "structure_is_from": "the Materials Project"}], "energy_above_that_mixture_meV_per_atom": 45}, "notes_on_the_results": {"notes": ["Through its 6 Br, Tl shares corners with 6 Ca and 6 Pu. Through its 6 Br, Ca shares edges with 3 Pu, and corners with 6 Tl. Through its 6 Br, Pu shares edges with 3 Ca, and corners with 6 Tl.", "The formation energy is relative to hcp Tl, fcc Ca, distorted δ-Pu (not its usual form, antiferromagnetic in r²SCAN+rVV10, unlike the real metal) and solid Br₂.", "The CaBr₂ in the mixture lies 7 meV per atom below a measured form, which is in space group Pnnm (COD 4031227).", "The magnetic order is undecided, since the lowest states are too close to rank with confidence.", "A distortion to a lower symmetry strains the crystal by up to 0.3% and shifts atoms by up to 0.02 Å, which is averaged out in the structure that is given.", "The band gap is direct, at M. Both edges of the gap belong to the majority spin. The valence bands are as high at Γ, to within 0.01 eV. r²SCAN puts the filled 5f levels of plutonium too high and the empty ones too low, so the real gap may be much wider than r²SCAN's, as it was by 1.5 to 2 eV in our tests of three dioxides."]}, "run_times": {"relaxation_and_ground_state": ["The learned potential PET-OMat, first guess at the structure, which DFT may not use (18 atoms): 7 s on 4 vCPUs (Intel Xeon).", "r²SCAN+rVV10 single point (18 atoms, 18 k-points, spin-polarised): 2.2 min on 4 vCPUs (Intel Xeon).", "r²SCAN+rVV10 single point, 21 runs (spin-polarised): from 22 s (18 atoms, 96 k-points, light settings) to 6.5 min (36 atoms, 54 k-points) on 16 vCPUs, summing to 47 min.", "r²SCAN+rVV10 relaxation, 6 runs (spin-polarised): from 1.8 min (18 atoms, 75 k-points, 2 steps) to 29 min (36 atoms, 45 k-points, 2 steps) on 16 vCPUs (Intel Xeon), summing to 52 min.", "r²SCAN+rVV10 relaxation (36 atoms, 9 k-points, spin-polarised, 9 steps): 19 min on 32 vCPUs (Intel Xeon).", "r²SCAN+rVV10 relaxation, with its SCF unconverged (36 atoms, 9 k-points, spin-polarised): 6.0 min on 16 vCPUs (Intel Xeon).", "r²SCAN+rVV10 single point with band energies, 3 runs (18 atoms, spin-polarised): from 66 s (12 k-points, bands at 11 k-points) to 2.9 min (60 k-points, bands at 43 k-points) on 16 vCPUs (Intel Xeon), summing to 6.5 min.", "r²SCAN+rVV10+SOC single point with band energies, 2 runs (18 atoms, 12 k-points): 7.3 min (bands at 11 k-points) and 62 min (with a search for the band edges over many further k-points) on 16 vCPUs (Intel Xeon).", "Together these used 59 vCPU-hours."]}}